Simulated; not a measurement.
{"formula": "RbMgF3", "space_group": "P6_3/mmc", "property": "self-trapping of a carrier as a small polaron", "of": {"carrier": "electron"}, "method": {"name": "r²SCAN supercell at one k-point, searched from several distortions in PBEsol, with the carrier's self-interaction avoided by taking its energy from an orbital of the distorted, neutral cell and its forces from a run with a twentieth of it, and corrected for the cell's size", "program": "VASP 6.6.1, with our DFT code for the permittivities, and pydefect 0.10.1 for the correction", "known_error": "In 34 cases in oxides and halides, of which only three were free holes, it agreed with measurement on whether a carrier traps itself."}, "notes": ["A starting distortion around a single atom was calculated for Rb and Mg, and for no other element.", "Only a few of the crystal's bonds and sites were distorted, so a trap elsewhere isn't ruled out.", "The remaining notes are on the crystal's structure and ground state.", "The gap of a halide in r²SCAN is typically 25 to 35% too narrow, by our tests."], "caution": "Some of these results are doubtful; see the notes after them.", "structure": {"cell": {"a": 5.827, "c": 14.191}, "sites": [["Rb", "2b", 0, 0, 0.25], ["Rb", "4f", "1/3", "2/3", 0.0977], ["Mg", "2a", 0, 0, 0], ["Mg", "4f", "1/3", "2/3", 0.6528], ["F", "6h", 0.5202, 0.0404, 0.25], ["F", "12k", 0.1659, 0.3318, 0.5797]], "relaxed_in": "r²SCAN", "starting_structure": "a calculated one from the Materials Project"}, "values": {"trapping_energy_eV": 0.0}, "ground_state": {"method": "r²SCAN", "program": "our DFT code", "energy_above_hull_meV_per_atom": 0, "magnetic_order": "none"}, "notes_on_the_results": {"notes": ["The supercell has 90 atoms, and its images lie 10.1 Å apart. In that cell, at one mean-value k-point, away from Γ, VASP relaxed five starting distortions with PBEsol, in which none bound the electron, and then the likeliest of them with r²SCAN. In r²SCAN, at that k-point, the undistorted cell's lowest empty orbital is 61% on Rb, 23% on F and 16% on Mg, counting only what lies within spheres about the atoms, which would miss much of it if it is s-like.", "No self-trapped electron was found. Held on and around one Mg (one with 6 F neighbours), it costs 0.52 eV more than a free electron at the conduction-band bottom, and is on the verge of spreading out. So the trapping energy is given as 0. A large polaron, wider than the cell, isn't ruled out.", "Another form of this crystal is 4 meV per atom lower, so this one may be unstable to a distortion that this supercell can't hold."]}, "run_times": {"this_property": ["Our DFT code, r²SCAN single point (30 atoms, 32 k-points): 17 s on 4 vCPUs (AMD EPYC).", "Our DFT code, r²SCAN DFPT Γ-point phonons, permittivity and Born charges with their ground state (30 atoms, 32 k-points, further k-points of its own for the field's response): 47 s on 16 vCPUs (AMD EPYC).", "pydefect, finite-size charge corrections, 3 runs: 3 to 5 s each on 4 vCPUs (AMD EPYC), summing to 12 s."]}}